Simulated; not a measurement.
{"what": "Decomposition of RuCl2(CO)3 in the gas", "formula": "RuC3O3Cl2", "about": "The first step by which one uncharged molecule falls into two, in the gas, which competes with atomic layer deposition. Routes of several steps, chains of radicals, reactions between molecules and those on surfaces weren't searched, and any of them can be far faster. The molecule is a precursor, a co-reactant or a possible by-product of a cycle that deposits a conductor, and may never have been made. Formulas show which atoms are joined, and no multiple bonds.", "method": {"program": "Our DFT code, in Gaussian basis sets, with all electrons and scalar relativity (X2C), but for the values that are marked as in plane waves.", "search": "The learned potential OrbMol-v2 searched each species' shapes, conformers and spins. It also ranked the breaking of every bond outside a ring, and the usual eliminations, in which an atom or group moves through a ring of up to six to another that then leaves. It sought the saddles of up to six with low products. DFT followed the loss of each ligand from a metal, and what the potential found likeliest of the rest. Retro-ene steps, those that break two bonds of a ring, and most within one alkyl group weren't searched.", "structures": "The lowest few forms of each low spin, and the saddles, were relaxed in PBE0-D3(BJ), which also gave the harmonic vibrations. That used x2c-TZVPPall on C and H, and the energies' basis on other atoms.", "energies": "Single points on those structures, each with a search for lower electronic states, in x2c-TZVPPall (quadruple zeta from K on) with added diffuse functions, and with no counterpoise correction. Open shells are unrestricted, and so is a singlet where that lowers it. Each species has the spin that is lowest in ωB97M-V, which is the main method, and a saddle has the molecule's. ωB97M(2) is a double hybrid, which can fail badly for a partly filled d shell.", "CCSD(T)": "On restricted Hartree–Fock orbitals, in x2c-TZVPPall, plus MP2's change on going to x2c-QZVPPall with added diffuse functions. Hf to Hg instead have cc-pwCVTZ-PP and cc-pwCVQZ-PP, with core potentials. The valence is correlated, with any shells just under it. It isn't extrapolated to a complete basis.", "ωB97M-V in PySCF": "A repeat in a second code, PySCF, on the same structures, in def2-TZVPPD, which has core potentials beyond Kr and otherwise no relativity.", "plane_waves": "Four functionals that are used on metals' surfaces are shown for comparison, and enter no rate. They are PAW single points on the same structures and spins, with 10 Å or more between periodic images, and cutoffs centred on 510 or 570 eV. RPBE has no dispersion, and optB88-vdW is close kin to rev-vdW-DF2, so their agreement shows little.", "thermal_terms": "An ideal gas of rigid rotors with unscaled harmonic vibrations, in one conformer. The entropy of modes under about 100 cm⁻¹ is damped by Grimme's formula. All the methods share these terms, and the spin–orbit shift.", "charges_and_bond_orders": "Intrinsic charges come from our DFT code's own form of intrinsic atomic orbitals, and bond orders are Wiberg–Mayer indices in similar orbitals.", "rates": "A channel with a saddle has transition-state theory's rate, with no tunnelling. One without is a rough ceiling, as no path was calculated: the equilibrium constant, times the rate at which its products would rejoin at every collision of hard spheres 5 Å across. That ceiling and kT/h cap every channel. A barrier to rejoining, a change of spin or the need to line up can make the real rate lower by powers of ten. Each is then slowed to 100 Pa of N2 by Lindemann and Hinshelwood's formula, with strong collisions and harmonic states. They're forward rates alone, and an error of 10 kJ/mol changes one 8-fold at 300 °C. The shared entropies' error can be tenfold too, and isn't in the spread."}, "check_against_measurements": "On 25 measured binding enthalpies of neutral ligands (mostly CO on transition metals, and amines and ethers on group 13), ωB97M-V is off by a mean of 13 kJ/mol (12%), and misses the marks that were set beforehand. On 30 measured transition metals' bond enthalpies (nearly all to F, Cl or methyl, and none of them to Zr or Hf), ωB97M-V is off by a mean of 18 kJ/mol (4.8%), and passes the marks that were set beforehand. On 19 measured enthalpies of splitting dimers (halides of Li, Na, K, Al, Ga, In, Sn and Fe, and Al2Me6), ωB97M-V is off by a mean of 5 kJ/mol (3.1%), and passes the marks that were set beforehand. Its cases on iron's chlorides hadn't all given a value. Against 5 measured rates of silanes' and aluminium alkyls' eliminations at high pressure, the rates were off by a mean factor of 18.1 in ωB97M-V, 19.8 in PBE0-D3(BJ) and 86.0 in r²SCAN-D4. As free-energy barriers, in ωB97M-V, 8 differences between them of over 0.2 eV (0.68 on average) were 29% off, and 100% had the right sign. So ωB97M-V missed our pass mark (tenfold, with differences under 50% off and 85% right in sign). No transition metal's rate was checked, nor the slowing at low pressure.", "searched": {"starts_of_the_molecule": 32, "channels_ranked_by_the_learned_potential": 5, "saddles_sought": 0, "saddles_that_it_found": 0}, "doubts": ["Some of these results are doubtful; see the notes after them."], "channels": [{"reaction": "Ru2Cl4(CO)6 → Ru2Cl4(CO)5 + CO", "how": "a ligand leaves the metal", "products_less_the_molecule": {"enthalpy_at_298_K_kJ_per_mol": {"ωB97M-V": 33.2, "PBE0-D3(BJ)": 57.6, "r²SCAN-D4": 67.7, "ωB97M(2)": 39.9, "CCSD(T)": 39.6, "ωB97M-V in PySCF": 35.8}, "agreement": "They agree on its sign, and span 35 kJ/mol, or 104% of ωB97M-V's.", "the_same_in_plane_waves": {"rev-vdW-DF2": 62.8, "r²SCAN+rVV10": 65.3, "optB88-vdW": 62.1, "RPBE": 42.2}, "spin–orbit_shift_within_those_kJ_per_mol (self-consistent two-component PBE0's)": -0.1, "PBE0-D3(BJ)_entropy_at_298_K_and_1_bar_J_per_mol_K": 153}, "ceiling_on_the_forward_rate_at_300_°C": {"log10_per_s_in_100_Pa_of_N2": {"ωB97M-V": 6.8, "PBE0-D3(BJ)": 6.8, "r²SCAN-D4": 6.8, "ωB97M(2)": 6.8, "CCSD(T)": 6.8}, "in_ωB97M-V": {"at_high_pressure": {"log10_per_s": 13.1, "Arrhenius_energy_kJ_per_mol": 5, "log10_of_the_prefactor_per_s": 13.5}, "log10_of_the_share_of_10_Pa_of_this_reactant_that_this_step_alone_would_split_at_equilibrium": 0.0}}}, {"reaction": "RuCl2(CO)3 → RuCl2(CO)2 + CO", "how": "a ligand leaves the metal", "products_less_the_molecule": {"enthalpy_at_298_K_kJ_per_mol": {"ωB97M-V": 122.4, "PBE0-D3(BJ)": 140.1, "r²SCAN-D4": 145.2, "ωB97M(2)": 136.2, "CCSD(T)": 128.6, "ωB97M-V in PySCF": 123.8}, "agreement": "They agree on its sign, and span 23 kJ/mol, or 19% of ωB97M-V's.", "the_same_in_plane_waves": {"rev-vdW-DF2": 141.0, "r²SCAN+rVV10": 147.5, "optB88-vdW": 138.2, "RPBE": 107.8}, "spin–orbit_shift_within_those_kJ_per_mol (self-consistent two-component PBE0's)": -0.1, "PBE0-D3(BJ)_entropy_at_298_K_and_1_bar_J_per_mol_K": 152}, "ceiling_on_the_forward_rate_at_300_°C": {"log10_per_s_in_100_Pa_of_N2": {"ωB97M-V": 4.4, "PBE0-D3(BJ)": 3.6, "r²SCAN-D4": 3.4, "ωB97M(2)": 3.8, "CCSD(T)": 4.2}, "in_ωB97M-V": {"at_high_pressure": {"log10_per_s": 6.7, "Arrhenius_energy_kJ_per_mol": 120, "log10_of_the_prefactor_per_s": 17.6}, "log10_of_the_share_of_10_Pa_of_this_reactant_that_this_step_alone_would_split_at_equilibrium": -0.1}}}, {"reaction": "RuCl2(CO)3 → RuCl(CO)3 + Cl", "how": "a ligand leaves the metal", "products_less_the_molecule": {"enthalpy_at_298_K_kJ_per_mol": {"ωB97M-V": 281.4, "PBE0-D3(BJ)": 291.7, "r²SCAN-D4": 310.7, "ωB97M(2)": 302.9, "CCSD(T)": 288.5, "ωB97M-V in PySCF": 284.1}, "agreement": "They agree on its sign, and span 29 kJ/mol, or 10% of ωB97M-V's.", "the_same_in_plane_waves": {"rev-vdW-DF2": 327.5, "r²SCAN+rVV10": 313.8, "optB88-vdW": 317.8, "RPBE": 283.6}, "spin–orbit_shift_within_those_kJ_per_mol (self-consistent two-component PBE0's)": -4.0, "PBE0-D3(BJ)_entropy_at_298_K_and_1_bar_J_per_mol_K": 138}, "ceiling_on_the_forward_rate_at_300_°C": {"log10_per_s_in_100_Pa_of_N2": {"ωB97M-V": -8.6, "PBE0-D3(BJ)": -9.5, "r²SCAN-D4": -11.3, "ωB97M(2)": -10.6, "CCSD(T)": -9.2}, "in_ωB97M-V": {"at_high_pressure": {"log10_per_s": -8.6, "Arrhenius_energy_kJ_per_mol": 280, "log10_of_the_prefactor_per_s": 16.9}, "log10_of_the_share_of_10_Pa_of_this_reactant_that_this_step_alone_would_split_at_equilibrium": -7.2}}}], "oligomers": {"Ru2Cl4(CO)6 → 2 RuCl2(CO)3": {"enthalpy_at_298_K_kJ_per_mol": {"ωB97M-V": 223.5, "PBE0-D3(BJ)": 196.2, "r²SCAN-D4": 191.3, "ωB97M(2)": 235.1, "CCSD(T)": 225.8, "ωB97M-V in PySCF": 223.5}, "agreement": "They agree on its sign, and span 44 kJ/mol, or 20% of ωB97M-V's.", "the_same_in_plane_waves": {"rev-vdW-DF2": 175.6, "r²SCAN+rVV10": 196.5, "optB88-vdW": 183.1, "RPBE": 104.9}, "spin–orbit_shift_within_those_kJ_per_mol (self-consistent two-component PBE0's)": -0.3, "PBE0-D3(BJ)_entropy_at_298_K_and_1_bar_J_per_mol_K": 216}, "log10_of_the_share_of_formula_units_that_are_single_in_10_Pa": {"100 °C": {"ωB97M-V": -8.3, "PBE0-D3(BJ)": -6.3, "r²SCAN-D4": -6.0, "ωB97M(2)": -9.1, "CCSD(T)": -8.4}, "200 °C": {"ωB97M-V": -4.9, "PBE0-D3(BJ)": -3.4, "r²SCAN-D4": -3.1, "ωB97M(2)": -5.6, "CCSD(T)": -5.0}, "300 °C": {"ωB97M-V": -2.7, "PBE0-D3(BJ)": -1.5, "r²SCAN-D4": -1.3, "ωB97M(2)": -3.3, "CCSD(T)": -2.8}, "400 °C": {"ωB97M-V": -1.2, "PBE0-D3(BJ)": -0.2, "r²SCAN-D4": -0.1, "ωB97M(2)": -1.7, "CCSD(T)": -1.3}}}, "these_channels_together": {"conditions": "10 Pa of the vapour in 100 Pa of N2. In ωB97M-V at 300 °C the fastest is Ru2Cl4(CO)6 → Ru2Cl4(CO)5 + CO, which has only a ceiling. Each channel is weighted by the share of the formula units that are in its reactant.", "fastest_of_them_at_300_°C": "the same in every method", "log10_of_the_ceiling_on_the_forward_rate_per_s": {"100 °C": {"ωB97M-V": 6.9, "PBE0-D3(BJ)": 6.8, "r²SCAN-D4": 6.7, "ωB97M(2)": 6.9, "CCSD(T)": 6.9}, "200 °C": {"ωB97M-V": 6.9, "PBE0-D3(BJ)": 6.9, "r²SCAN-D4": 6.8, "ωB97M(2)": 6.9, "CCSD(T)": 6.9}, "300 °C": {"ωB97M-V": 6.8, "PBE0-D3(BJ)": 6.8, "r²SCAN-D4": 6.8, "ωB97M(2)": 6.8, "CCSD(T)": 6.8}, "400 °C": {"ωB97M-V": 6.8, "PBE0-D3(BJ)": 6.4, "r²SCAN-D4": 6.2, "ωB97M(2)": 6.8, "CCSD(T)": 6.8}}, "spread_across_methods_in_powers_of_ten": {"100 °C": 0.2, "200 °C": 0.0, "300 °C": 0.0, "400 °C": 0.6}, "°C_at_which_the_ceiling_on_the_forward_rate_reaches_0.01_per_s": {"ωB97M-V": "under 25", "PBE0-D3(BJ)": "under 25", "r²SCAN-D4": "under 25", "ωB97M(2)": "under 25", "CCSD(T)": "under 25"}, "°C_at_which_Ru2Cl4(CO)6 → Ru2Cl4(CO)5 + CO_alone_would_split_1%_of_10_Pa_of_its_reactant_at_equilibrium": {"ωB97M-V": "under 25", "PBE0-D3(BJ)": "under 25", "r²SCAN-D4": "under 25", "ωB97M(2)": "under 25", "CCSD(T)": "under 25"}}, "species": [{"species": "RuCl2(CO)3", "spin_in_ωB97M-V": "singlet", "spins_relaxed_in_DFT": ["singlet"], "in_PBE0-D3(BJ)": {"ligands": [{"ligand": "CO", "count": 1, "distances_Å": {"Ru–C": [1.822]}, "summed_bond_order": 1.16, "intrinsic_charge_e": 0.12}, {"ligand": "CO", "count": 2, "distances_Å": {"Ru–C": [1.912]}, "summed_bond_order": 0.83, "intrinsic_charge_e": 0.05}, {"ligand": "Cl", "count": 2, "distances_Å": {"Ru–Cl": [2.313]}, "summed_bond_order": 0.54, "intrinsic_charge_e": -0.47}], "centre's_charge_e": {"intrinsic": 0.72, "Bader": 1.07}, "dipole_moment_D": 4.67, "highest_filled_level_eV": -7.96, "orbital_gap_eV": 4.13, "zero_point_energy_kJ_per_mol": 75.2, "entropy_at_298_K_J_per_mol_K": 433, "atoms_Å": "Ru 0.000 0.000 0.000; C 1.803 -0.255 0.076; O 2.921 -0.419 0.164; C 0.275 1.562 -1.069; O 0.426 2.496 -1.685; C -0.107 -1.243 -1.449; O -0.184 -1.990 -2.293; Cl -0.332 1.472 1.753; Cl -0.768 -1.738 1.319"}}, {"species": "Ru2Cl4(CO)6", "spin_in_ωB97M-V": "singlet", "spins_relaxed_in_DFT": ["singlet"], "in_PBE0-D3(BJ)": {"ligands": [{"ligand": "CO", "count": 2, "distances_Å": {"Ru–C": [1.905]}, "summed_bond_order": 0.87, "intrinsic_charge_e": 0.02}, {"ligand": "CO", "count": 4, "distances_Å": {"Ru–C": [1.882]}, "summed_bond_order": 0.93, "intrinsic_charge_e": 0.1}, {"ligand": "Cl", "count": 2, "distances_Å": {"Ru–Cl": [2.358]}, "summed_bond_order": 0.49, "intrinsic_charge_e": -0.48}, {"ligand": "Cl, bridging", "count": 2, "distances_Å": {"Ru–Cl": [2.456, 2.456]}, "summed_bond_order": 0.68, "intrinsic_charge_e": -0.39}], "distances_from_the_first_centre_to_the_others_Å": [3.647], "first_centre's_charge_e": {"intrinsic": 0.66, "Bader": 1.09}, "atoms_Å": "Ru 0.000 0.000 0.000; C -1.620 0.594 0.809; O -2.582 0.935 1.299; C 0.817 -0.460 1.631; O 1.327 -0.737 2.601; C -0.599 -1.767 -0.243; O -0.943 -2.831 -0.403; Cl 2.004 -0.734 -1.003; Cl 0.868 2.295 0.102; Ru -0.086 3.021 -2.041; C 0.669 4.737 -1.880; O 1.142 5.758 -1.788; C -1.702 3.487 -1.146; O -2.663 3.777 -0.621; C -0.747 3.431 -3.755; O -1.127 3.665 -4.792; Cl 1.914 2.443 -3.149; Cl -0.864 0.697 -2.191"}}, {"species": "RuCl2(CO)2", "spin_in_ωB97M-V": "singlet", "spins_relaxed_in_DFT": ["singlet", "triplet", "quintet"], "in_PBE0-D3(BJ)": {"ligands": [{"ligand": "CO", "count": 2, "distances_Å": {"Ru–C": [1.803]}, "summed_bond_order": 1.25, "intrinsic_charge_e": 0.1}, {"ligand": "Cl", "count": 2, "distances_Å": {"Ru–Cl": [2.272]}, "summed_bond_order": 0.61, "intrinsic_charge_e": -0.46}], "centre's_charge_e": {"intrinsic": 0.73, "Bader": 1.03}, "atoms_Å": "Ru 0.000 0.000 0.000; C -1.316 -0.754 -0.974; O -2.142 -1.235 -1.592; C 1.142 -1.111 -0.843; O 1.856 -1.816 -1.379; Cl 0.342 1.926 -1.155; Cl -0.261 -1.083 1.980"}}, {"species": "CO", "spin_in_ωB97M-V": "singlet", "in_PBE0-D3(BJ)": {"bond_lengths_Å": {"C–O": [1.12]}, "atoms_Å": "C 0.000 0.000 0.000; O -1.112 0.001 -0.160"}}, {"species": "RuCl(CO)3", "spin_in_ωB97M-V": "doublet", "spins_relaxed_in_DFT": ["doublet", "quartet"], "in_PBE0-D3(BJ)": {"ligands": [{"ligand": "CO", "count": 2, "distances_Å": {"Ru–C": [1.962]}, "summed_bond_order": 0.75, "intrinsic_charge_e": 0.04}, {"ligand": "CO", "count": 1, "distances_Å": {"Ru–C": [1.876]}, "summed_bond_order": 1.05, "intrinsic_charge_e": -0.08}, {"ligand": "Cl", "count": 1, "distances_Å": {"Ru–Cl": [2.346]}, "summed_bond_order": 0.44, "intrinsic_charge_e": -0.55}], "centre's_charge_e": {"intrinsic": 0.55, "Bader": 0.87}, "atoms_Å": "Ru 0.000 0.000 0.000; C -0.115 -1.436 -1.332; O -0.192 -2.252 -2.107; C 0.025 1.511 1.250; O 0.030 2.388 1.960; C 1.197 -0.983 1.058; O 1.927 -1.580 1.701; Cl -1.495 1.230 -1.326"}}, {"species": "Cl", "spin_in_ωB97M-V": "doublet"}, {"species": "Ru2Cl4(CO)5", "spin_in_ωB97M-V": "singlet", "spins_relaxed_in_DFT": ["singlet"], "in_PBE0-D3(BJ)": {"ligands": [{"ligand": "CO", "count": 3, "distances_Å": {"Ru–C": [1.894]}, "summed_bond_order": 0.9, "intrinsic_charge_e": 0.08}, {"ligand": "Cl, bridging", "count": 1, "distances_Å": {"Ru–Cl": [2.416, 2.45]}, "summed_bond_order": 0.71, "intrinsic_charge_e": -0.37}, {"ligand": "Cl, bridging", "count": 2, "distances_Å": {"Ru–Cl": [2.411, 2.489]}, "summed_bond_order": 0.67, "intrinsic_charge_e": -0.4}, {"ligand": "CO", "count": 2, "distances_Å": {"Ru–C": [1.845]}, "summed_bond_order": 1.09, "intrinsic_charge_e": 0.06}, {"ligand": "Cl", "count": 1, "distances_Å": {"Ru–Cl": [2.326]}, "summed_bond_order": 0.63, "intrinsic_charge_e": -0.46}], "distances_from_the_first_centre_to_the_others_Å": [3.167], "first_centre's_charge_e": {"intrinsic": 0.65, "Bader": 1.08}, "atoms_Å": "Ru 0.000 0.000 0.000; C -1.361 0.022 1.318; O -2.182 0.044 2.092; C 0.187 -1.883 0.070; O 0.298 -3.006 0.095; C 1.385 0.292 1.259; O 2.219 0.477 1.998; Cl -0.242 2.371 -0.393; Cl -1.643 -0.189 -1.755; Ru -0.216 1.607 -2.721; C -1.640 2.636 -3.286; O -2.517 3.262 -3.642; C 0.954 2.891 -3.341; O 1.677 3.674 -3.732; Cl -0.156 0.542 -4.787; Cl 1.573 0.127 -1.823"}}], "relaxed_again_in_plane_waves": {"method": "From the same search, relaxed in rev-vdW-DF2 with the spin held, and with vibrations by finite differences. Its entropy is harmonic, at 1 bar, with softer modes raised to 50 cm⁻¹.", "species": [{"species": "RuCl2(CO)3", "in_rev-vdW-DF2": {"spin": "singlet", "entropy_at_298_K_J_per_mol_K": 451, "wavenumbers_cm⁻¹_(imaginary_as_negative)": "37 73 84 88 97 102 157 322 361 402 424 443 465 466 524 561 570 621 2026 2033 2102"}}, {"species": "Ru2Cl4(CO)6", "in_rev-vdW-DF2": {"spin": "singlet", "entropy_at_298_K_J_per_mol_K": 698, "wavenumbers_cm⁻¹_(imaginary_as_negative)": "34 42 56 68 69 76 77 80 89 90 91 96 98 110 113 123 133 156 243 246 259 274 334 335 443 444 446 448 453 459 466 474 477 480 487 487 568 569 573 575 617 621 2010 2028 2042 2043 2101 2110", "unsettled_with_a_force_of_eV_per_Å": 0.065}}]}, "notes_on_the_results": {"doubts": ["The splitting of Ru2Cl4(CO)6 isn't counted as decomposition. In ωB97M-V, under 0.1% of the formula units in 10 Pa are single RuCl2(CO)3 at 100 °C, and 6.03% at 400 °C. The total lacks their reactions with each other, and the oligomers' own channels, but for a neutral ligand's loss."]}, "run_times": ["search over shapes, conformers and spins, with the learned potential OrbMol-v2, 6 runs (2 to 18 atoms): 9 to 226 s each on 4 vCPUs (AMD EPYC, Intel Xeon).", "rev-vdW-DF2 relaxations and vibrations in plane waves, in our DFT code (9 atoms): 1,042 s on 8 vCPUs (AMD EPYC).", "single points in four functionals in plane waves, in our DFT code, 6 runs (1 to 9 atoms): 57 to 276 s each on 8 vCPUs (AMD EPYC).", "rev-vdW-DF2 relaxations and vibrations in plane waves, in our DFT code (18 atoms): 1,636 s on 16 vCPUs (AMD EPYC).", "single points in four functionals in plane waves, in our DFT code, 3 runs (16 to 18 atoms): 95 to 152 s each on 16 vCPUs (AMD EPYC).", "PBE0-D3(BJ) relaxations and vibrations, in our DFT code (9 atoms): 239 s on 8 vCPUs (AMD EPYC).", "single points in four functionals, with PBE0's charges and bond orders, in our DFT code (9 atoms): 155 s on 8 vCPUs (AMD EPYC).", "survey of the ways to fall apart, with the learned potential OrbMol-v2 (9 atoms): 32 s on 4 vCPUs (AMD EPYC).", "PBE0 single points without and with spin–orbit coupling, in our DFT code, 5 runs (2 to 9 atoms): 3 to 74 s each on 4 vCPUs (AMD EPYC).", "CCSD(T) in a triple-zeta basis, and MP2 in a quadruple-zeta one, in our DFT code, 3 runs (7 to 9 atoms): 82 to 643 s each on 16 vCPUs (AMD EPYC).", "PBE0-D3(BJ) relaxations and vibrations, in our DFT code, 2 runs (16 to 18 atoms): 64 to 86 s each on one H200.", "single points in four functionals, with PBE0's charges and bond orders, in our DFT code, 2 runs (16 to 18 atoms): 219 to 230 s each on 16 vCPUs (AMD EPYC).", "PBE0 single points without and with spin–orbit coupling, in our DFT code, 2 runs (16 to 18 atoms): 40 to 59 s each on 8 vCPUs (AMD EPYC).", "CCSD(T) in a triple-zeta basis, and MP2 in a quadruple-zeta one, in our DFT code, 2 runs (16 to 18 atoms): 82 to 90 s each on one H200.", "PBE0-D3(BJ) relaxations and vibrations, in our DFT code, 4 runs (1 to 8 atoms): 5 to 3,067 s each on 4 vCPUs (AMD EPYC).", "single points in four functionals, with PBE0's charges and bond orders, in our DFT code, 4 runs (1 to 8 atoms): 4 to 223 s each on 4 vCPUs (AMD EPYC).", "CCSD(T) in a triple-zeta basis, and MP2 in a quadruple-zeta one, in our DFT code, 2 runs (1 to 2 atoms): 3 to 4 s each on 4 vCPUs (AMD EPYC)."]}